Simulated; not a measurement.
{"material": "amorphous Sc₂Zr₂O₇ on GaN", "family": "amorphous insulators on GaN and silicon carbide", "design": {"channel": "GaN", "host": "Sc", "guest": "Zr", "share": 0.5, "nitrogen": 0}, "what": "one cell of amorphous Sc₂Zr₂O₇", "formula": "Sc18Zr18O63", "method": "Quenched from the melt with the learned potential PET-MAD, which also gave the vibrations, and relaxed with its cell in r²SCAN (our DFT code). The gap with vibrations is from one snapshot, so its difference from the gap at rest is noisy. A gap is at Γ. It passes over one filled level for every 20 anions, and up to as many empty ones that are spread over fewer than ten atoms. The optical permittivity is from r²SCAN in VASP.", "check_against_measurements": {"summary": "Barriers for holes were compared with 18 photoemission values from three groups, mostly of simple oxides on GaN. A change of insulator within one group's values was 0.63 eV off, against 1.03 eV for predicting no change, but among the metal oxides alone it was hardly better than predicting no change. Barriers for electrons failed the same check (1.6 eV off, no better than no change), and oxynitrides, the interface's own dipole and the other properties are unchecked.", "properties": {"barrier for holes": {"bar": "missed, with an error in a change of 0.63 eV, where 0.5 was allowed and predicting no change gives 1.03", "least_change_taken_as_resolved": "0.65 eV"}}, "failed": {"barrier for electrons": "an error in a change of 1.63 eV, against a bar of 0.50 and 1.60 for predicting no change"}}, "known_limit": "Against 12 measured cases on GaN and SiC, ten of this method's conduction edges were within about 0.8 eV, as often high as low. MgO's was about 3 eV too low, and that of an oxide of Al and Ti 1.5 eV too high. So a change in the barrier for electrons between insulators was no better than predicting none.", "caveats": ["By our own rule, a cell is partly crystallised if its cations' strongest Bragg peak is over half a perfect crystal's. Glassy ones have 0.15 to 0.4 of it, and some lie between.", "The hybrid's gaps of these glasses can miss those of real films by about 2 eV either way. Silica's is 9.9 eV against a measured 8.9 (Afanas'ev and Stesmans, 2000), and MgO's barriers on GaN are 2.3 eV for holes and 0.1 for electrons, against a measured 1.2 and 2.8 (Supardan and colleagues, 2019)."], "quench_ps": 14.1, "partly_crystallised": true, "density_g_cm3": 4.498, "optical_permittivity_zz": 4.384, "gap_ev": {"r2scan": 4.214, "hse06": 5.307, "dielectric_dependent_pbe0": 5.727, "dielectric_dependent_pbe0_with_vibrations": 5.748}, "cations": {"Sc": {"anions_around": 5.889, "median_bond_angstrom": 2.123}, "Zr": {"anions_around": 6.556, "median_bond_angstrom": 2.148}}, "largest_force_left_ev_angstrom": 0.02, "structure_from_learned_potential": {"lattice_angstrom": [[10.848, 0.0, 0.0], [0.0, 10.848, 0.0], [0.0, 0.0, 10.848]], "sites_fractional": [["Sc", 0.9565, 0.0905, 0.4051], ["Sc", 0.5065, 0.5197, 0.914], ["Sc", 0.9257, 0.414, 0.9695], ["Zr", 0.7505, 0.8914, 0.2508], ["Zr", 0.197, 0.5462, 0.9909], ["O", 0.3717, 0.579, 0.0484], ["O", 0.2809, 0.0398, 0.6236], ["Sc", 0.6564, 0.7567, 0.6909], ["O", 0.1109, 0.2119, 0.422], ["O", 0.2732, 0.1608, 0.9162], ["O", 0.5724, 0.9515, 0.299], ["O", 0.1066, 0.9804, 0.9616], ["O", 0.8306, 0.0526, 0.7918], ["Sc", 0.2312, 0.226, 0.5682], ["O", 0.4527, 0.418, 0.4878], ["O", 0.3935, 0.2373, 0.6875], ["O", 0.1272, 0.694, 0.4387], ["O", 0.8608, 0.5573, 0.0641], ["Zr", 0.069, 0.3543, 0.2888], ["O", 0.9637, 0.1647, 0.9573], ["Zr", 0.7945, 0.3513, 0.4451], ["O", 0.1354, 0.5362, 0.1641], ["Sc", 0.8893, 0.9771, 0.9521], ["O", 0.0318, 0.5624, 0.8884], ["Zr", 0.74, 0.0296, 0.616], ["O", 0.4781, 0.49, 0.255], ["Zr", 0.0312, 0.717, 0.7836], ["Zr", 0.1297, 0.1816, 0.0507], ["O", 0.2837, 0.0497, 0.1337], ["O", 0.1112, 0.1762, 0.7203], ["O", 0.8861, 0.2518, 0.3156], ["O", 0.4899, 0.2293, 0.2272], ["O", 0.3351, 0.527, 0.8244], ["O", 0.8194, 0.0186, 0.1287], ["O", 0.192, 0.6596, 0.663], ["Zr", 0.5448, 0.9035, 0.9407], ["Zr", 0.2474, 0.8815, 0.0502], ["O", 0.1054, 0.8816, 0.7013], ["O", 0.9552, 0.5113, 0.3235], ["O", 0.9991, 0.3267, 0.1167], ["Zr", 0.4871, 0.659, 0.1675], ["O", 0.543, 0.0879, 0.9675], ["O", 0.9614, 0.6218, 0.6429], ["O", 0.7879, 0.8607, 0.6252], ["Sc", 0.7764, 0.6859, 0.9643], ["Sc", 0.8259, 0.4991, 0.6883], ["Zr", 0.4829, 0.8378, 0.4331], ["O", 0.6173, 0.1684, 0.7162], ["Sc", 0.7925, 0.5856, 0.2302], ["O", 0.5879, 0.7079, 0.5295], ["O", 0.0901, 0.9674, 0.4308], ["Sc", 0.9325, 0.2009, 0.7476], ["O", 0.7577, 0.637, 0.7917], ["O", 0.6491, 0.2322, 0.4733], ["O", 0.4239, 0.6933, 0.3441], ["O", 0.6194, 0.6019, 0.0435], ["O", 0.5137, 0.71, 0.8306], ["Zr", 0.0605, 0.6716, 0.2698], ["Zr", 0.186, 0.0257, 0.7923], ["Zr", 0.1963, 0.8496, 0.5267], ["O", 0.0548, 0.1086, 0.2107], ["O", 0.1638, 0.7935, 0.175], ["O", 0.8775, 0.154, 0.5699], ["O", 0.2004, 0.4401, 0.3996], ["O", 0.3562, 0.928, 0.8392], ["Sc", 0.8579, 0.1994, 0.132], ["Zr", 0.4585, 0.0499, 0.6932], ["Sc", 0.2939, 0.3363, 0.8185], ["O", 0.8007, 0.9851, 0.3989], ["O", 0.6906, 0.4629, 0.5671], ["O", 0.5999, 0.4124, 0.7884], ["O", 0.5477, 0.0073, 0.5362], ["O", 0.2359, 0.2867, 0.1966], ["O", 0.9225, 0.8026, 0.9074], ["O", 0.1625, 0.3668, 0.9502], ["O", 0.6562, 0.7165, 0.2643], ["O", 0.4303, 0.8273, 0.0721], ["O", 0.7057, 0.463, 0.3305], ["Sc", 0.4157, 0.1842, 0.0642], ["Sc", 0.2169, 0.0716, 0.3195], ["Sc", 0.5344, 0.1245, 0.3726], ["Zr", 0.1061, 0.5191, 0.5558], ["O", 0.1956, 0.3926, 0.6534], ["O", 0.9419, 0.4064, 0.5525], ["O", 0.5954, 0.9286, 0.7593], ["O", 0.2056, 0.7361, 0.9085], ["O", 0.4581, 0.3303, 0.9568], ["O", 0.7042, 0.8536, 0.0126], ["Sc", 0.6313, 0.26, 0.8919], ["Sc", 0.5565, 0.3324, 0.6228], ["O", 0.8935, 0.754, 0.244], ["Sc", 0.5629, 0.552, 0.4239], ["O", 0.3177, 0.923, 0.395], ["Zr", 0.37, 0.361, 0.3212], ["Zr", 0.3378, 0.7196, 0.7691], ["O", 0.8647, 0.3608, 0.8014], ["O", 0.7557, 0.3006, 0.0223], ["O", 0.3562, 0.1855, 0.4193], ["O", 0.3744, 0.8139, 0.606]]}, "structure_after_r2scan": {"lattice_angstrom": [[11.011, -0.103, -0.057], [-0.103, 10.597, 0.169], [-0.057, 0.169, 10.947]], "sites_fractional": [["Sc", 0.9608, 0.0848, 0.4113], ["Sc", 0.5027, 0.5098, 0.9074], ["Sc", 0.9068, 0.4031, 0.9851], ["Zr", 0.7494, 0.8839, 0.2244], ["Zr", 0.1942, 0.5421, 0.0042], ["O", 0.369, 0.5674, 0.0529], ["O", 0.2656, 0.0373, 0.6258], ["Sc", 0.6448, 0.7645, 0.6867], ["O", 0.1162, 0.1978, 0.4141], ["O", 0.2808, 0.1643, 0.9076], ["O", 0.5807, 0.9368, 0.311], ["O", 0.1109, 0.9756, 0.9654], ["O", 0.8199, 0.0844, 0.7895], ["Sc", 0.2391, 0.2592, 0.5406], ["O", 0.4628, 0.4091, 0.4741], ["O", 0.3811, 0.2469, 0.6765], ["O", 0.1383, 0.6956, 0.4475], ["O", 0.8501, 0.5506, 0.0776], ["Zr", 0.0813, 0.3566, 0.2858], ["O", 0.0162, 0.165, 0.8982], ["Zr", 0.8026, 0.3344, 0.463], ["O", 0.1213, 0.5427, 0.1733], ["Sc", 0.913, 0.9934, 0.9286], ["O", 0.0229, 0.5568, 0.9028], ["Zr", 0.7203, 0.0532, 0.6323], ["O", 0.4988, 0.4849, 0.2481], ["Zr", 0.0234, 0.7167, 0.7979], ["Zr", 0.1393, 0.183, 0.0492], ["O", 0.2852, 0.0545, 0.1314], ["O", 0.1248, 0.21, 0.6977], ["O", 0.909, 0.2678, 0.3276], ["O", 0.4955, 0.2194, 0.2245], ["O", 0.3308, 0.5259, 0.8203], ["O", 0.833, 0.0021, 0.0866], ["O", 0.172, 0.6817, 0.6735], ["Zr", 0.5405, 0.8975, 0.9392], ["Zr", 0.2516, 0.884, 0.047], ["O", 0.0831, 0.9, 0.7166], ["O", 0.981, 0.5179, 0.3644], ["O", 0.0031, 0.311, 0.1114], ["Zr", 0.501, 0.6542, 0.1567], ["O", 0.5525, 0.08, 0.9737], ["O", 0.946, 0.6244, 0.6555], ["O", 0.76, 0.8823, 0.5992], ["Sc", 0.7678, 0.6821, 0.9722], ["Sc", 0.7977, 0.499, 0.704], ["Zr", 0.4716, 0.8298, 0.4379], ["O", 0.5947, 0.1733, 0.7248], ["Sc", 0.8141, 0.5768, 0.2502], ["O", 0.5764, 0.6974, 0.5333], ["O", 0.0815, 0.9501, 0.429], ["Sc", 0.9421, 0.2312, 0.7268], ["O", 0.7474, 0.6502, 0.7952], ["O", 0.6549, 0.2134, 0.4897], ["O", 0.4371, 0.6922, 0.3296], ["O", 0.6141, 0.5862, 0.0279], ["O", 0.5066, 0.7142, 0.8313], ["Zr", 0.0702, 0.6906, 0.2805], ["Zr", 0.1708, 0.0517, 0.7936], ["Zr", 0.1901, 0.8593, 0.55], ["O", 0.0542, 0.1003, 0.2048], ["O", 0.1761, 0.8074, 0.1871], ["O", 0.8749, 0.1518, 0.5614], ["O", 0.2201, 0.4145, 0.3974], ["O", 0.3517, 0.9282, 0.8427], ["Sc", 0.866, 0.1696, 0.1659], ["Zr", 0.4403, 0.0489, 0.6931], ["Sc", 0.2655, 0.3431, 0.7944], ["O", 0.8096, 0.0377, 0.3139], ["O", 0.6931, 0.4575, 0.5614], ["O", 0.6088, 0.4217, 0.7811], ["O", 0.5277, 0.0083, 0.5409], ["O", 0.2395, 0.293, 0.1871], ["O", 0.9077, 0.807, 0.9068], ["O", 0.1745, 0.366, 0.9517], ["O", 0.6716, 0.6921, 0.264], ["O", 0.4254, 0.8215, 0.0686], ["O", 0.7227, 0.4452, 0.3357], ["Sc", 0.4287, 0.1803, 0.0577], ["Sc", 0.216, 0.0599, 0.3178], ["Sc", 0.5395, 0.1155, 0.3734], ["Zr", 0.0772, 0.5386, 0.5565], ["O", 0.1924, 0.4241, 0.6364], ["O", 0.9315, 0.3919, 0.5917], ["O", 0.5934, 0.9345, 0.7619], ["O", 0.1997, 0.7305, 0.9184], ["O", 0.4911, 0.3255, 0.962], ["O", 0.675, 0.8299, 0.0471], ["Sc", 0.6526, 0.2563, 0.8929], ["Sc", 0.5498, 0.3358, 0.6246], ["O", 0.901, 0.7608, 0.2522], ["Sc", 0.5786, 0.5482, 0.4128], ["O", 0.3101, 0.9169, 0.4042], ["Zr", 0.3812, 0.3546, 0.3076], ["Zr", 0.3308, 0.7192, 0.7776], ["O", 0.8394, 0.3551, 0.8178], ["O", 0.7726, 0.2705, 0.037], ["O", 0.3584, 0.1793, 0.4092], ["O", 0.3705, 0.811, 0.6151]]}, "run_times": ["r²SCAN and HSE06 on the channel's crystal in our DFT code (4 atoms): 11 s on 16 vCPUs (Intel Xeon).", "melt, quench and vibrations of the glass with PET-MAD, 6 runs (99 atoms): 992 to 1,340 s each on 4 vCPUs (Intel Xeon).", "r²SCAN relaxation of the glass in our DFT code, 6 runs (99 atoms): 78 to 622 s each on 16 vCPUs (AMD EPYC, Intel Xeon).", "levels of the glass in our DFT code, once with HSE06 and twice with dielectric-dependent PBE0, 6 runs (99 atoms): 232 to 508 s each on 16 vCPUs (AMD EPYC, Intel Xeon).", "melt and quench of the insulator on the channel with PET-MAD, 10 runs (287 atoms): 849 to 1,214 s each on 16 vCPUs (AMD EPYC, Intel Xeon).", "r²SCAN relaxation of the stack in our DFT code, 10 runs (377 atoms): 338 to 1,812 s each on 16 vCPUs (AMD EPYC, Intel Xeon)."]}